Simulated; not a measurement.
{"material": "P6/mmm YB₂(11-20) on Pm-3m ScAl₃(100)", "family": "joints between two conductors", "design": {"substrate": "ScAl3", "film": "YB2", "fit": 1}, "method": "One abrupt interface between two stoichiometric slabs in vacuum, at 0 K, with the film strained to the substrate. Indices are on the axes of each space group's standard setting. Each crystal was relaxed beforehand in r²SCAN+rVV10 in VASP. The learned potential PET-MAD ranked its faces and endings, and with D3 chose the arrangement, and but for magnetic metals and some other magnets set the film's thinning and inner displacements and each slab's far face, which DFT holds as they are. r²SCAN+rVV10 in our DFT code (PAW, 480 eV, dipole correction) relaxed up to 6 Å on each side of the interface, and the same atoms of each slab alone, for up to three pairs of endings. The values are those of the pair with the highest work of separation less the cost of its two cuts, which is the potential's less what the bare slabs gain in DFT.", "check_against_measurements": {"summary": "The works were compared with published values for 30 pairs. The 6 pairs of solid elements, whose values rest on estimated surface energies, were 0.27 J/m² off (root mean square), but the 24 of a metal on a carbide, nitride or boride, mostly measured as liquid drops and then raised by 28% (the median by which the solid metals' calculated surface energies exceed their liquids' measured surface tensions), were 1.3 J/m² too high on average, and their differences hardly beat predicting none (1.15 against 1.26 J/m²). The work functions of 41 faces, nearly all of elements, were 0.31 eV off, and 0.11 eV too low on average. Works between other compounds, and the distance, are unchecked. About a fifth of the library was added after this comparison: most of its magnets, ordered alloys and semimetals, every crystal of over 24 atoms, and those with Pr, Nd or a noble gas.", "properties": {"work of separation": {"bar": "missed, with an error in a change of 1.18 J/m², against a bar of 0.45 and 1.44 for predicting no change", "least_change_taken_as_resolved": "1.45 J/m²"}, "contact potential": {"bar": "missed, with an error in a change of 0.41 eV, against a bar of 0.30 and 0.82 for predicting no change", "least_change_taken_as_resolved": "0.45 eV"}}}, "warnings": ["Nothing tests how far the two crystals would react in time, or whether this interface could be grown. Other faces, endings or oxygen contents can give very different values."], "caution": "Some of these results are doubtful; see the notes after them.", "substrate": {"formula": "ScAl3", "space_group": "Pm-3m", "lattice_lengths_A": [4.079, 4.079, 4.079], "face": "(100)", "cells_in_the_ending": 1, "outer_planes_before_relaxing": "Al₂, ScAl at 2.0 Å", "on_the_relaxed_bare_face": "each element's outermost atom lies at a depth of 0.0 Å for Al and 2.1 Å for Sc", "bare_work_function_eV": 4.45}, "film": {"formula": "YB2", "space_group": "P6/mmm", "lattice_lengths_A": [3.296, 3.296, 3.86], "face": "(11-20)", "cells_in_the_ending": 1, "outer_planes_before_relaxing": "YB₂, YB₂ at 1.6 Å", "on_the_relaxed_bare_face": "each element's outermost atom lies at a depth of 0.0 Å for Y and 0.4 Å for B", "note": "The lattice lengths are the unstrained crystal's, and the bare levels the strained film's.", "bare_work_function_eV": 3.04}, "fit": "3 cells of YB₂(11-20) on 4 of ScAl₃(100), with [1-100] along [011], in 66.6 Å² and 111 atoms; the film is strained by +1.1% and −0.4% in the plane and +0.0% along its normal", "values": {"work_of_separation_J_per_m2": 2.65, "shortest_distance_across_A": 2.21, "contact_potential_eV": -1.41}, "standard_errors": {}, "definitions": {"work_of_separation_J_per_m2": "The energy to part the interface into two relaxed slabs, with the film still strained.", "shortest_distance_across_A": "The shortest distance between an atom of the substrate and one of the film.", "contact_potential_eV": "The film's work function less the substrate's, on the bare faces that join."}, "search": ["the learned potential PET-MAD, with D3's dispersion, relaxed 32 placings of 2 pairs of endings, and has a work of separation of 2.98 J/m² for this one", "ScAl₃ ends, before relaxing and in one cell of its face, in Al₂, ScAl at 2.0 Å", "YB₂ ends, before relaxing and in one cell of its face, in YB₂, YB₂ at 1.6 Å"], "other_endings": ["in the same DFT with ScAl₃ ending in ScAl, Al₂ at 2.0 Å, which ranks 0.50 J/m² behind: contact potential −0.74 eV and work of separation 2.14 J/m², with a bare work function of 3.78 eV for ScAl₃ and B–Al nearest across (its joined cell's furthest atom, of Al, moved 0.58 Å)"], "bonding": "shortest distance across 2.21 Å (B–Al, the film's atom first); contacts within 1.17 times their covalent radii and 0.7 Å of both atoms' shortest: B–Al 10.5 per nm² at 2.21–2.35 Å, Y–Al 10.5 per nm² at 2.84–2.95 Å", "structure": {"cell_A": [[4.079, 4.079, 0.0], [-8.159, 8.159, 0.0], [0.0, 0.0, 35.84]], "symbols": "Sc Al Al Al Sc Al Al Al Sc Al Al Al Sc Al Al Al Sc Al Al Al Sc Al Al Al Sc Al Al Al Sc Al Al Al Sc Al Al Al Sc Al Al Al Sc Al Al Al Sc Al Al Al Y B B Y B B Y B B Y B B Y B B Y B B Y B B Y B B Y B B Y B B Y B B Y B B Y B B Y B B Y B B Y B B Y B B Y B B Y B B Y B B Y B B", "substrate_atoms": 48, "positions_from_the_learned_potential_A": [[-4.08, 4.08, 6.75], [-2.04, 6.12, 6.73], [-4.08, 6.12, 8.75], [-2.04, 4.09, 8.76], [-4.08, 4.08, 10.83], [-2.04, 6.12, 10.82], [-4.02, 6.07, 12.84], [-2.05, 4.07, 12.96], [-0.05, 8.16, 15.05], [-2.08, 6.1, 15.09], [-4.49, 6.37, 16.98], [-2.01, 4.11, 17.13], [-4.08, 8.16, 6.75], [-6.12, 6.12, 6.73], [-4.08, 10.2, 8.75], [-2.04, 8.17, 8.76], [-4.08, 8.16, 10.83], [-6.12, 6.12, 10.82], [-4.08, 10.2, 12.79], [-2.0, 8.12, 12.86], [-4.11, 8.12, 14.75], [-6.06, 6.11, 14.65], [-3.86, 10.31, 16.3], [-2.42, 8.24, 17.05], [-0.0, 0.0, 6.75], [2.04, 2.04, 6.73], [0.0, 2.04, 8.75], [-6.12, 8.17, 8.76], [-0.0, 0.0, 10.83], [2.04, 2.04, 10.82], [-0.04, 2.09, 12.84], [-6.11, 8.17, 12.79], [0.01, 0.08, 14.69], [-6.1, 10.19, 14.85], [0.34, 1.78, 17.02], [-5.19, 8.97, 17.89], [-0.0, 4.08, 6.75], [-2.04, 2.04, 6.73], [0.0, 6.12, 8.75], [2.04, 4.09, 8.76], [-0.0, 4.08, 10.83], [-2.04, 2.04, 10.82], [-0.01, 6.12, 12.96], [1.99, 4.1, 12.87], [0.01, 4.03, 15.01], [2.04, 6.09, 15.25], [-0.11, 6.05, 17.12], [2.29, 3.71, 17.0], [-0.41, 8.44, 29.11], [-3.22, 8.36, 28.69], [-4.4, 7.17, 28.7], [-2.45, 6.4, 27.25], [-5.19, 6.38, 27.34], [-2.43, 9.15, 27.34], [-0.41, 8.45, 25.67], [-3.13, 8.45, 25.61], [-4.49, 7.08, 25.6], [-2.45, 6.41, 23.99], [-5.17, 6.41, 23.99], [-2.45, 9.12, 23.99], [-0.41, 8.45, 22.34], [-3.12, 8.45, 22.36], [-4.49, 7.08, 22.35], [-2.48, 6.43, 20.65], [-5.19, 6.4, 20.68], [-2.45, 9.14, 20.68], [-0.35, 8.4, 19.03], [-3.19, 8.43, 19.2], [-4.51, 7.16, 19.17], [-3.13, 11.16, 29.11], [2.22, 2.92, 28.69], [1.04, 1.73, 28.7], [-5.17, 9.12, 27.25], [0.25, 0.94, 27.34], [3.01, 3.71, 27.34], [-3.13, 11.17, 25.67], [2.31, 3.01, 25.61], [0.95, 1.65, 25.6], [-5.17, 9.13, 23.99], [0.27, 0.97, 23.99], [2.99, 3.68, 23.99], [-3.13, 11.17, 22.32], [2.31, 3.01, 22.36], [0.95, 1.64, 22.35], [-5.16, 9.13, 20.75], [0.27, 0.95, 20.67], [3.01, 3.69, 20.67], [-3.16, 11.17, 18.92], [2.3, 2.95, 19.19], [1.06, 1.64, 19.16], [2.31, 5.73, 29.11], [-0.5, 5.64, 28.69], [-1.68, 4.45, 28.7], [0.27, 3.69, 27.25], [-2.47, 3.66, 27.34], [0.29, 6.43, 27.34], [2.31, 5.73, 25.67], [-0.41, 5.73, 25.61], [-1.77, 4.36, 25.6], [0.27, 3.69, 23.99], [-2.45, 3.69, 23.99], [0.27, 6.4, 23.99], [2.32, 5.72, 22.34], [-0.41, 5.73, 22.37], [-1.77, 4.36, 22.37], [0.3, 3.66, 20.66], [-2.43, 3.7, 20.74], [0.26, 6.39, 20.73], [2.28, 5.78, 19.04], [-0.46, 5.67, 19.28], [-1.71, 4.42, 19.28]], "relaxed_positions_A": [[-4.08, 4.08, 6.75], [-2.04, 6.12, 6.73], [-4.08, 6.12, 8.75], [-2.04, 4.09, 8.76], [-4.08, 4.08, 10.83], [-2.04, 6.12, 10.82], [-4.03, 6.07, 12.86], [-2.05, 4.07, 12.95], [-0.05, 8.16, 15.08], [-2.07, 6.09, 15.11], [-4.47, 6.36, 16.98], [-1.98, 4.06, 17.13], [-4.08, 8.16, 6.75], [-6.12, 6.12, 6.73], [-4.08, 10.2, 8.75], [-2.04, 8.17, 8.76], [-4.08, 8.16, 10.83], [-6.12, 6.12, 10.82], [-4.08, 10.2, 12.81], [-2.01, 8.12, 12.88], [-4.12, 8.12, 14.79], [-6.08, 6.1, 14.73], [-3.91, 10.32, 16.35], [-2.39, 8.25, 17.03], [-0.0, 0.0, 6.75], [2.04, 2.04, 6.73], [0.0, 2.04, 8.75], [-6.12, 8.17, 8.76], [-0.0, 0.0, 10.83], [2.04, 2.04, 10.82], [-0.03, 2.08, 12.85], [-6.11, 8.17, 12.81], [0.03, 0.07, 14.72], [-6.11, 10.22, 14.86], [0.27, 1.86, 17.02], [-5.2, 8.94, 17.91], [-0.0, 4.08, 6.75], [-2.04, 2.04, 6.73], [0.0, 6.12, 8.75], [2.04, 4.09, 8.76], [-0.0, 4.08, 10.83], [-2.04, 2.04, 10.82], [-0.01, 6.12, 12.95], [2.01, 4.11, 12.87], [0.02, 4.04, 14.99], [2.04, 6.1, 15.2], [-0.05, 6.01, 17.12], [2.26, 3.8, 16.99], [-0.4, 8.44, 29.13], [-3.21, 8.35, 28.71], [-4.4, 7.16, 28.71], [-2.44, 6.4, 27.27], [-5.19, 6.37, 27.36], [-2.42, 9.14, 27.35], [-0.4, 8.44, 25.69], [-3.12, 8.44, 25.62], [-4.49, 7.08, 25.62], [-2.45, 6.4, 24.01], [-5.16, 6.4, 24.01], [-2.45, 9.11, 24.01], [-0.41, 8.44, 22.36], [-3.12, 8.44, 22.38], [-4.49, 7.07, 22.38], [-2.48, 6.43, 20.68], [-5.19, 6.4, 20.69], [-2.45, 9.13, 20.69], [-0.33, 8.38, 19.05], [-3.17, 8.43, 19.2], [-4.5, 7.14, 19.17], [-3.12, 11.16, 29.13], [2.23, 2.91, 28.71], [1.04, 1.72, 28.71], [-5.16, 9.12, 27.27], [0.25, 0.93, 27.36], [3.02, 3.7, 27.35], [-3.12, 11.16, 25.69], [2.31, 3.0, 25.62], [0.95, 1.64, 25.62], [-5.17, 9.12, 24.01], [0.28, 0.96, 24.01], [2.99, 3.68, 24.01], [-3.13, 11.16, 22.35], [2.32, 3.0, 22.38], [0.95, 1.63, 22.38], [-5.17, 9.11, 20.75], [0.27, 0.94, 20.7], [3.0, 3.69, 20.7], [-3.17, 11.19, 18.96], [2.29, 2.96, 19.19], [1.04, 1.65, 19.17], [2.32, 5.72, 29.13], [-0.49, 5.63, 28.71], [-1.68, 4.44, 28.71], [0.28, 3.68, 27.27], [-2.47, 3.65, 27.36], [0.3, 6.42, 27.35], [2.32, 5.72, 25.69], [-0.41, 5.72, 25.62], [-1.77, 4.36, 25.62], [0.27, 3.68, 24.01], [-2.44, 3.68, 24.01], [0.27, 6.4, 24.01], [2.32, 5.72, 22.36], [-0.41, 5.72, 22.39], [-1.76, 4.37, 22.39], [0.3, 3.65, 20.71], [-2.42, 3.7, 20.77], [0.26, 6.38, 20.77], [2.27, 5.78, 19.11], [-0.45, 5.66, 19.29], [-1.7, 4.41, 19.3]], "largest_force_eV_per_A": 0.041}, "notes_on_the_results": {"warnings": ["The joined cell has rearranged, moving an atom of Al in ScAl₃ by 1.5 Å, and another search could end elsewhere."]}, "run_times": ["structure search with the learned potential PET-MAD and D3 (111 atoms): 164 s on 16 vCPUs (AMD EPYC).", "r²SCAN+rVV10 relaxation of a slab in our DFT code, 5 runs (48 to 111 atoms): 42 to 311 s each on 16 vCPUs (Intel Xeon).", "r²SCAN+rVV10 single point of a slab in our DFT code, 5 runs (48 to 111 atoms): 33 to 175 s each on 16 vCPUs (AMD EPYC, Intel Xeon)."]}